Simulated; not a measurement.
{"series": "A film of polar (Pca2₁) ZrO₂ (001), 8 cation planes thick, at the polar bulk's lattice, between Mo(110) electrodes", "what_changes": "the foreign atoms at the top face", "about": "These values are gathered from the members' own records, and the series may have further members that aren't given here. A pair of members is compared in the methods that have both. The methods disagree on it if two put it in opposite orders, each by more than any stated margin, and it's otherwise too close to tell if one is within that margin. Signs are counted likewise. A percentage is null where the mean size is within the margin. Agreement between methods doesn't show that they're right.", "quantities": [{"quantity": "the electron barrier at the top electrode, with the polarisation pointing towards it, with HSE06's band edges, in eV", "methods_and_checks": ["Each is a shorted, periodic stack at 0 K, relaxed in r²SCAN+rVV10 in VASP from one domain, with interfaces that the learned potential PET-MAD proposed. The other methods are single points on that structure. The electrodes are strained onto the film, by amounts and in cells that can differ between members. An alloy is one ordered arrangement. A stack with an electrode of pure Fe, Co or Ni has collinear spin, and any other has no spin, even if it's magnetic. A barrier is the distance from the Fermi level to the film's band edge, extrapolated to its outermost cations along the straight line of the electrostatic potential at its middle's atoms, whose slope is the field. In a polar (001) fluorite that line is fitted with a tail from each face, which falls to 31% a plane, so its field is the one that the middle would have without the faces' distortions. The values with HSE06's edges are r²SCAN+rVV10's, moved by HSE06's shift of the edge in the film's bulk, so for one bulk their changes are r²SCAN+rVV10's own. These ideal interfaces miss our marks against measured ones, which are rough, oxidised and full of defects. Our 52 barriers with HSE06's edges are a mean of 0.6 eV (28%) off, counting three that we couldn't calculate as wholly wrong, and their changes between electrodes 0.47 eV (94%), with 71% of signs right. In GaN the Fermi level always came out too near the valence band, by up to 1.2 eV. In our own tests, HSE06 in the whole stack differed from its edges alone by a mean of 0.15 eV, and by up to 0.7 (25%). An electrode twice as thick moved two stacks' barriers by up to 0.07 eV (3%), and Quantum ESPRESSO matched VASP's PBEsol barriers to a mean of 0.01 eV (under 1%). Faces of nearly the same energy can have very different barriers, and the search can miss a lower one. Between HfO₂, Hf₀.₅Zr₀.₅O₂ and ZrO₂ on one electrode, beyond the usual shift between those films, 30% of the barriers differed by over 0.25 eV (14% of their mean), and the worst by 2.5 eV, which can reverse the change on switching. So such a difference may come from the face that was found, and not from the film or electrode."], "members": [{"member": "1/2 F added for each outermost cation", "note": "The film is reconstructed at the face that the polarisation points towards, which can move a barrier by several tenths of an eV.", "HSE06's edges on r²SCAN+rVV10's line-up": 1.95}, {"member": "1/2 H added for each outermost cation", "note": "The film is reconstructed at the face that the polarisation points towards, which can move a barrier by several tenths of an eV.", "HSE06's edges on r²SCAN+rVV10's line-up": 1.73}, {"member": "1/2 N added for each outermost cation", "note": "The film is reconstructed at the face that the polarisation points towards, which can move a barrier by several tenths of an eV.", "HSE06's edges on r²SCAN+rVV10's line-up": 1.24}, {"member": "1/2 O added and 1/2 H added for each outermost cation", "note": "The film is reconstructed at the face that the polarisation points towards, which can move a barrier by several tenths of an eV.", "HSE06's edges on r²SCAN+rVV10's line-up": 1.74}, {"member": "1/2 O removed and 1/2 F added for each outermost cation", "note": "The film is reconstructed at the face that the polarisation points towards, which can move a barrier by several tenths of an eV.", "HSE06's edges on r²SCAN+rVV10's line-up": 2.04}, {"member": "1/2 O removed and 1/2 N added for each outermost cation", "note": "The film is reconstructed at the face that the polarisation points towards, which can move a barrier by several tenths of an eV. It has doubts on the k-mesh.", "HSE06's edges on r²SCAN+rVV10's line-up": 1.02}, {"member": "no change", "note": "The film is reconstructed at the face that the polarisation points towards, which can move a barrier by several tenths of an eV.", "HSE06's edges on r²SCAN+rVV10's line-up": 1.8}]}, {"quantity": "the electron barrier at the top electrode, with the polarisation pointing towards it, in eV", "methods_and_checks": ["Each is a shorted, periodic stack at 0 K, relaxed in r²SCAN+rVV10 in VASP from one domain, with interfaces that the learned potential PET-MAD proposed. The other methods are single points on that structure. The electrodes are strained onto the film, by amounts and in cells that can differ between members. An alloy is one ordered arrangement. A stack with an electrode of pure Fe, Co or Ni has collinear spin, and any other has no spin, even if it's magnetic. A barrier is the distance from the Fermi level to the film's band edge, extrapolated to its outermost cations along the straight line of the electrostatic potential at its middle's atoms, whose slope is the field. In a polar (001) fluorite that line is fitted with a tail from each face, which falls to 31% a plane, so its field is the one that the middle would have without the faces' distortions. These ideal interfaces miss our marks against measured ones, which are rough, oxidised and full of defects. Our 52 barriers with HSE06's edges are a mean of 0.6 eV (28%) off, counting three that we couldn't calculate as wholly wrong, and their changes between electrodes 0.47 eV (94%), with 71% of signs right. In GaN the Fermi level always came out too near the valence band, by up to 1.2 eV. In our own tests, HSE06 in the whole stack differed from its edges alone by a mean of 0.15 eV, and by up to 0.7 (25%). An electrode twice as thick moved two stacks' barriers by up to 0.07 eV (3%), and Quantum ESPRESSO matched VASP's PBEsol barriers to a mean of 0.01 eV (under 1%). Faces of nearly the same energy can have very different barriers, and the search can miss a lower one. Between HfO₂, Hf₀.₅Zr₀.₅O₂ and ZrO₂ on one electrode, beyond the usual shift between those films, 30% of the barriers differed by over 0.25 eV (14% of their mean), and the worst by 2.5 eV, which can reverse the change on switching. So such a difference may come from the face that was found, and not from the film or electrode."], "members": [{"member": "1/2 F added for each outermost cation", "note": "The film is reconstructed at the face that the polarisation points towards, which can move a barrier by several tenths of an eV.", "r²SCAN+rVV10": 1.54, "PBEsol": 1.31, "LDA": 1.28, "RPBE": 1.37, "TASK": 1.82}, {"member": "1/2 H added for each outermost cation", "note": "The film is reconstructed at the face that the polarisation points towards, which can move a barrier by several tenths of an eV.", "r²SCAN+rVV10": 1.32, "PBEsol": 1.11, "LDA": 1.07, "RPBE": 1.16, "TASK": 1.59}, {"member": "1/2 N added for each outermost cation", "note": "The film is reconstructed at the face that the polarisation points towards, which can move a barrier by several tenths of an eV.", "r²SCAN+rVV10": 0.83, "PBEsol": 0.7, "LDA": 0.66, "RPBE": 0.73, "TASK": 1.04}, {"member": "1/2 O added and 1/2 H added for each outermost cation", "note": "The film is reconstructed at the face that the polarisation points towards, which can move a barrier by several tenths of an eV.", "r²SCAN+rVV10": 1.33, "PBEsol": 1.12, "LDA": 1.08, "RPBE": 1.17, "TASK": 1.61}, {"member": "1/2 O removed and 1/2 F added for each outermost cation", "note": "The film is reconstructed at the face that the polarisation points towards, which can move a barrier by several tenths of an eV.", "r²SCAN+rVV10": 1.63, "PBEsol": 1.37, "LDA": 1.33, "RPBE": 1.44, "TASK": 1.95}, {"member": "1/2 O removed and 1/2 N added for each outermost cation", "note": "The film is reconstructed at the face that the polarisation points towards, which can move a barrier by several tenths of an eV. It has doubts on the k-mesh.", "r²SCAN+rVV10": 0.61, "PBEsol": 0.51, "LDA": 0.48, "RPBE": 0.54, "TASK": 0.75}, {"member": "no change", "note": "The film is reconstructed at the face that the polarisation points towards, which can move a barrier by several tenths of an eV.", "r²SCAN+rVV10": 1.39, "PBEsol": 1.17, "LDA": 1.11, "RPBE": 1.22, "TASK": 1.68}], "agreement": {"margin": 0.05, "all methods": {"on_each_member's_sign": {"agree": 7, "disagree": 0}, "on_each_pair's_order": {"agree": 17, "disagree": 0, "too_close_to_tell": 4}}, "PBEsol against r²SCAN+rVV10": {"on_each_member's_sign": {"agree": 7, "disagree": 0}, "on_each_pair's_order": {"agree": 19, "disagree": 0}, "mean_difference": -0.194, "mean_absolute_difference_as_percent_of_the_mean_size": 15.7, "mean_absolute_difference_in_changes_between_members_as_percent_of_their_mean_size": 15.2}, "LDA against r²SCAN+rVV10": {"on_each_member's_sign": {"agree": 7, "disagree": 0}, "on_each_pair's_order": {"agree": 17, "disagree": 0, "too_close_to_tell": 4}, "mean_difference": -0.234, "mean_absolute_difference_as_percent_of_the_mean_size": 19.0, "mean_absolute_difference_in_changes_between_members_as_percent_of_their_mean_size": 16.3}, "RPBE against r²SCAN+rVV10": {"on_each_member's_sign": {"agree": 7, "disagree": 0}, "on_each_pair's_order": {"agree": 19, "disagree": 0}, "mean_difference": -0.146, "mean_absolute_difference_as_percent_of_the_mean_size": 11.8, "mean_absolute_difference_in_changes_between_members_as_percent_of_their_mean_size": 11.2}, "TASK against r²SCAN+rVV10": {"on_each_member's_sign": {"agree": 7, "disagree": 0}, "on_each_pair's_order": {"agree": 20, "disagree": 0}, "mean_difference": 0.256, "mean_absolute_difference_as_percent_of_the_mean_size": 20.7, "mean_absolute_difference_in_changes_between_members_as_percent_of_their_mean_size": 15.6}}}, {"quantity": "the electron barrier at the top electrode, with the polarisation pointing away from it, with HSE06's band edges, in eV", "methods_and_checks": ["Each is a shorted, periodic stack at 0 K, relaxed in r²SCAN+rVV10 in VASP from one domain, with interfaces that the learned potential PET-MAD proposed. The other methods are single points on that structure. The electrodes are strained onto the film, by amounts and in cells that can differ between members. An alloy is one ordered arrangement. A stack with an electrode of pure Fe, Co or Ni has collinear spin, and any other has no spin, even if it's magnetic. A barrier is the distance from the Fermi level to the film's band edge, extrapolated to its outermost cations along the straight line of the electrostatic potential at its middle's atoms, whose slope is the field. In a polar (001) fluorite that line is fitted with a tail from each face, which falls to 31% a plane, so its field is the one that the middle would have without the faces' distortions. The values with HSE06's edges are r²SCAN+rVV10's, moved by HSE06's shift of the edge in the film's bulk, so for one bulk their changes are r²SCAN+rVV10's own. These ideal interfaces miss our marks against measured ones, which are rough, oxidised and full of defects. Our 52 barriers with HSE06's edges are a mean of 0.6 eV (28%) off, counting three that we couldn't calculate as wholly wrong, and their changes between electrodes 0.47 eV (94%), with 71% of signs right. In GaN the Fermi level always came out too near the valence band, by up to 1.2 eV. In our own tests, HSE06 in the whole stack differed from its edges alone by a mean of 0.15 eV, and by up to 0.7 (25%). An electrode twice as thick moved two stacks' barriers by up to 0.07 eV (3%), and Quantum ESPRESSO matched VASP's PBEsol barriers to a mean of 0.01 eV (under 1%). Faces of nearly the same energy can have very different barriers, and the search can miss a lower one. Between HfO₂, Hf₀.₅Zr₀.₅O₂ and ZrO₂ on one electrode, beyond the usual shift between those films, 30% of the barriers differed by over 0.25 eV (14% of their mean), and the worst by 2.5 eV, which can reverse the change on switching. So such a difference may come from the face that was found, and not from the film or electrode."], "members": [{"member": "1/2 F added for each outermost cation", "note": "The film is reconstructed at the face that the polarisation points towards, which can move a barrier by several tenths of an eV.", "HSE06's edges on r²SCAN+rVV10's line-up": 1.87}, {"member": "1/2 H added for each outermost cation", "note": "The film is reconstructed at the face that the polarisation points towards, which can move a barrier by several tenths of an eV.", "HSE06's edges on r²SCAN+rVV10's line-up": 1.97}, {"member": "1/2 N added for each outermost cation", "note": "The film is reconstructed at the face that the polarisation points towards, which can move a barrier by several tenths of an eV.", "HSE06's edges on r²SCAN+rVV10's line-up": 1.92}, {"member": "1/2 O added and 1/2 H added for each outermost cation", "note": "The film is reconstructed at the face that the polarisation points towards, which can move a barrier by several tenths of an eV.", "HSE06's edges on r²SCAN+rVV10's line-up": 1.66}, {"member": "1/2 O removed and 1/2 F added for each outermost cation", "note": "The film is reconstructed at the face that the polarisation points towards, which can move a barrier by several tenths of an eV.", "HSE06's edges on r²SCAN+rVV10's line-up": 1.8}, {"member": "1/2 O removed and 1/2 N added for each outermost cation", "note": "The film is reconstructed at the face that the polarisation points towards, which can move a barrier by several tenths of an eV. It has doubts on the k-mesh.", "HSE06's edges on r²SCAN+rVV10's line-up": 1.7}, {"member": "no change", "note": "The film is reconstructed at the face that the polarisation points towards, which can move a barrier by several tenths of an eV.", "HSE06's edges on r²SCAN+rVV10's line-up": 1.83}]}, {"quantity": "the electron barrier at the top electrode, with the polarisation pointing away from it, in eV", "methods_and_checks": ["Each is a shorted, periodic stack at 0 K, relaxed in r²SCAN+rVV10 in VASP from one domain, with interfaces that the learned potential PET-MAD proposed. The other methods are single points on that structure. The electrodes are strained onto the film, by amounts and in cells that can differ between members. An alloy is one ordered arrangement. A stack with an electrode of pure Fe, Co or Ni has collinear spin, and any other has no spin, even if it's magnetic. A barrier is the distance from the Fermi level to the film's band edge, extrapolated to its outermost cations along the straight line of the electrostatic potential at its middle's atoms, whose slope is the field. In a polar (001) fluorite that line is fitted with a tail from each face, which falls to 31% a plane, so its field is the one that the middle would have without the faces' distortions. These ideal interfaces miss our marks against measured ones, which are rough, oxidised and full of defects. Our 52 barriers with HSE06's edges are a mean of 0.6 eV (28%) off, counting three that we couldn't calculate as wholly wrong, and their changes between electrodes 0.47 eV (94%), with 71% of signs right. In GaN the Fermi level always came out too near the valence band, by up to 1.2 eV. In our own tests, HSE06 in the whole stack differed from its edges alone by a mean of 0.15 eV, and by up to 0.7 (25%). An electrode twice as thick moved two stacks' barriers by up to 0.07 eV (3%), and Quantum ESPRESSO matched VASP's PBEsol barriers to a mean of 0.01 eV (under 1%). Faces of nearly the same energy can have very different barriers, and the search can miss a lower one. Between HfO₂, Hf₀.₅Zr₀.₅O₂ and ZrO₂ on one electrode, beyond the usual shift between those films, 30% of the barriers differed by over 0.25 eV (14% of their mean), and the worst by 2.5 eV, which can reverse the change on switching. So such a difference may come from the face that was found, and not from the film or electrode."], "members": [{"member": "1/2 F added for each outermost cation", "note": "The film is reconstructed at the face that the polarisation points towards, which can move a barrier by several tenths of an eV.", "r²SCAN+rVV10": 1.46, "PBEsol": 1.21, "LDA": 1.18, "RPBE": 1.27, "TASK": 1.74}, {"member": "1/2 H added for each outermost cation", "note": "The film is reconstructed at the face that the polarisation points towards, which can move a barrier by several tenths of an eV.", "r²SCAN+rVV10": 1.56, "PBEsol": 1.32, "LDA": 1.27, "RPBE": 1.37, "TASK": 1.85}, {"member": "1/2 N added for each outermost cation", "note": "The film is reconstructed at the face that the polarisation points towards, which can move a barrier by several tenths of an eV.", "r²SCAN+rVV10": 1.52, "PBEsol": 1.27, "LDA": 1.24, "RPBE": 1.32, "TASK": 1.82}, {"member": "1/2 O added and 1/2 H added for each outermost cation", "note": "The film is reconstructed at the face that the polarisation points towards, which can move a barrier by several tenths of an eV.", "r²SCAN+rVV10": 1.25, "PBEsol": 1.02, "LDA": 0.98, "RPBE": 1.07, "TASK": 1.55}, {"member": "1/2 O removed and 1/2 F added for each outermost cation", "note": "The film is reconstructed at the face that the polarisation points towards, which can move a barrier by several tenths of an eV.", "r²SCAN+rVV10": 1.39, "PBEsol": 1.17, "LDA": 1.13, "RPBE": 1.22, "TASK": 1.65}, {"member": "1/2 O removed and 1/2 N added for each outermost cation", "note": "The film is reconstructed at the face that the polarisation points towards, which can move a barrier by several tenths of an eV. It has doubts on the k-mesh.", "r²SCAN+rVV10": 1.29, "PBEsol": 1.06, "LDA": 1.02, "RPBE": 1.12, "TASK": 1.58}, {"member": "no change", "note": "The film is reconstructed at the face that the polarisation points towards, which can move a barrier by several tenths of an eV.", "r²SCAN+rVV10": 1.42, "PBEsol": 1.18, "LDA": 1.14, "RPBE": 1.23, "TASK": 1.7}], "agreement": {"margin": 0.05, "all methods": {"on_each_member's_sign": {"agree": 7, "disagree": 0}, "on_each_pair's_order": {"agree": 15, "disagree": 0, "too_close_to_tell": 6}}, "PBEsol against r²SCAN+rVV10": {"on_each_member's_sign": {"agree": 7, "disagree": 0}, "on_each_pair's_order": {"agree": 16, "disagree": 0, "too_close_to_tell": 5}, "mean_difference": -0.237, "mean_absolute_difference_as_percent_of_the_mean_size": 16.8, "mean_absolute_difference_in_changes_between_members_as_percent_of_their_mean_size": 9.6}, "LDA against r²SCAN+rVV10": {"on_each_member's_sign": {"agree": 7, "disagree": 0}, "on_each_pair's_order": {"agree": 16, "disagree": 0, "too_close_to_tell": 5}, "mean_difference": -0.276, "mean_absolute_difference_as_percent_of_the_mean_size": 19.5, "mean_absolute_difference_in_changes_between_members_as_percent_of_their_mean_size": 8.2}, "RPBE against r²SCAN+rVV10": {"on_each_member's_sign": {"agree": 7, "disagree": 0}, "on_each_pair's_order": {"agree": 15, "disagree": 0, "too_close_to_tell": 6}, "mean_difference": -0.184, "mean_absolute_difference_as_percent_of_the_mean_size": 13.0, "mean_absolute_difference_in_changes_between_members_as_percent_of_their_mean_size": 9.6}, "TASK against r²SCAN+rVV10": {"on_each_member's_sign": {"agree": 7, "disagree": 0}, "on_each_pair's_order": {"agree": 17, "disagree": 0, "too_close_to_tell": 4}, "mean_difference": 0.286, "mean_absolute_difference_as_percent_of_the_mean_size": 20.2, "mean_absolute_difference_in_changes_between_members_as_percent_of_their_mean_size": 11.6}}}, {"quantity": "the upward polarisation in the film's middle, as a share of the bulk's at the same strain, after relaxing from the upward state", "methods_and_checks": ["Each is a shorted, periodic stack at 0 K, relaxed in r²SCAN+rVV10 in VASP from one domain, with interfaces that the learned potential PET-MAD proposed. The other methods are single points on that structure. The electrodes are strained onto the film, by amounts and in cells that can differ between members. An alloy is one ordered arrangement. A stack with an electrode of pure Fe, Co or Ni has collinear spin, and any other has no spin, even if it's magnetic. The barriers' changes on switching also miss our mark. Eight are a mean of 0.7 eV (130%) from measured ones, which is worse than guessing no change. SrRuO₃'s screening length on BaTiO₃ is 2.1 and 3.4 times two measured ones. An electrode twice as thick moved two stacks' changes by 0.05 eV (14 and 10%). Faces of nearly the same energy can have very different barriers, and the search can miss a lower one. Between HfO₂, Hf₀.₅Zr₀.₅O₂ and ZrO₂ on one electrode, beyond the usual shift between those films, 30% of the barriers differed by over 0.25 eV (14% of their mean), and the worst by 2.5 eV, which can reverse the change on switching. So such a difference may come from the face that was found, and not from the film or electrode."], "members": [{"member": "1/2 F added for each outermost cation", "note": "The film is reconstructed at the face that the polarisation points towards, which can move a barrier by several tenths of an eV.", "r²SCAN+rVV10": 1.01}, {"member": "1/2 H added for each outermost cation", "note": "The film is reconstructed at the face that the polarisation points towards, which can move a barrier by several tenths of an eV.", "r²SCAN+rVV10": 0.97}, {"member": "1/2 N added for each outermost cation", "note": "The film is reconstructed at the face that the polarisation points towards, which can move a barrier by several tenths of an eV.", "r²SCAN+rVV10": 0.88}, {"member": "1/2 O added and 1/2 H added for each outermost cation", "note": "The film is reconstructed at the face that the polarisation points towards, which can move a barrier by several tenths of an eV.", "r²SCAN+rVV10": 0.97}, {"member": "1/2 O removed and 1/2 F added for each outermost cation", "note": "The film is reconstructed at the face that the polarisation points towards, which can move a barrier by several tenths of an eV.", "r²SCAN+rVV10": 1.03}, {"member": "1/2 O removed and 1/2 N added for each outermost cation", "note": "The film is reconstructed at the face that the polarisation points towards, which can move a barrier by several tenths of an eV. It has doubts on the k-mesh.", "r²SCAN+rVV10": 0.84}, {"member": "no change", "note": "The film is reconstructed at the face that the polarisation points towards, which can move a barrier by several tenths of an eV.", "r²SCAN+rVV10": 0.98}]}, {"quantity": "the downward polarisation in the film's middle, as a share of the bulk's at the same strain, after relaxing from the downward state", "methods_and_checks": ["Each is a shorted, periodic stack at 0 K, relaxed in r²SCAN+rVV10 in VASP from one domain, with interfaces that the learned potential PET-MAD proposed. The other methods are single points on that structure. The electrodes are strained onto the film, by amounts and in cells that can differ between members. An alloy is one ordered arrangement. A stack with an electrode of pure Fe, Co or Ni has collinear spin, and any other has no spin, even if it's magnetic. The barriers' changes on switching also miss our mark. Eight are a mean of 0.7 eV (130%) from measured ones, which is worse than guessing no change. SrRuO₃'s screening length on BaTiO₃ is 2.1 and 3.4 times two measured ones. An electrode twice as thick moved two stacks' changes by 0.05 eV (14 and 10%). Faces of nearly the same energy can have very different barriers, and the search can miss a lower one. Between HfO₂, Hf₀.₅Zr₀.₅O₂ and ZrO₂ on one electrode, beyond the usual shift between those films, 30% of the barriers differed by over 0.25 eV (14% of their mean), and the worst by 2.5 eV, which can reverse the change on switching. So such a difference may come from the face that was found, and not from the film or electrode."], "members": [{"member": "1/2 F added for each outermost cation", "note": "The film is reconstructed at the face that the polarisation points towards, which can move a barrier by several tenths of an eV.", "r²SCAN+rVV10": 0.97}, {"member": "1/2 H added for each outermost cation", "note": "The film is reconstructed at the face that the polarisation points towards, which can move a barrier by several tenths of an eV.", "r²SCAN+rVV10": 0.96}, {"member": "1/2 N added for each outermost cation", "note": "The film is reconstructed at the face that the polarisation points towards, which can move a barrier by several tenths of an eV.", "r²SCAN+rVV10": 0.96}, {"member": "1/2 O added and 1/2 H added for each outermost cation", "note": "The film is reconstructed at the face that the polarisation points towards, which can move a barrier by several tenths of an eV.", "r²SCAN+rVV10": 1.02}, {"member": "1/2 O removed and 1/2 F added for each outermost cation", "note": "The film is reconstructed at the face that the polarisation points towards, which can move a barrier by several tenths of an eV.", "r²SCAN+rVV10": 0.99}, {"member": "1/2 O removed and 1/2 N added for each outermost cation", "note": "The film is reconstructed at the face that the polarisation points towards, which can move a barrier by several tenths of an eV. It has doubts on the k-mesh.", "r²SCAN+rVV10": 1.01}]}, {"quantity": "the top electrode's electron barrier with the polarisation pointing away from it, less that with it pointing towards it, in eV", "methods_and_checks": ["Each is a shorted, periodic stack at 0 K, relaxed in r²SCAN+rVV10 in VASP from one domain, with interfaces that the learned potential PET-MAD proposed. The other methods are single points on that structure. The electrodes are strained onto the film, by amounts and in cells that can differ between members. An alloy is one ordered arrangement. A stack with an electrode of pure Fe, Co or Ni has collinear spin, and any other has no spin, even if it's magnetic. A barrier is the distance from the Fermi level to the film's band edge, extrapolated to its outermost cations along the straight line of the electrostatic potential at its middle's atoms, whose slope is the field. In a polar (001) fluorite that line is fitted with a tail from each face, which falls to 31% a plane, so its field is the one that the middle would have without the faces' distortions. A cubic electrode on a perovskite starts from one registry in both polarities, and otherwise each polarity has its own lowest interfaces. A change in their bonding can outweigh the imperfect screening, and reverse the sign. The barriers' changes on switching also miss our mark. Eight are a mean of 0.7 eV (130%) from measured ones, which is worse than guessing no change. SrRuO₃'s screening length on BaTiO₃ is 2.1 and 3.4 times two measured ones. An electrode twice as thick moved two stacks' changes by 0.05 eV (14 and 10%). Faces of nearly the same energy can have very different barriers, and the search can miss a lower one. Between HfO₂, Hf₀.₅Zr₀.₅O₂ and ZrO₂ on one electrode, beyond the usual shift between those films, 30% of the barriers differed by over 0.25 eV (14% of their mean), and the worst by 2.5 eV, which can reverse the change on switching. So such a difference may come from the face that was found, and not from the film or electrode."], "members": [{"member": "1/2 F added for each outermost cation", "note": "The film is reconstructed at the face that the polarisation points towards, which can move a barrier by several tenths of an eV.", "r²SCAN+rVV10": -0.08, "PBEsol": -0.1, "LDA": -0.1, "RPBE": -0.1, "TASK": -0.08}, {"member": "1/2 H added for each outermost cation", "note": "The film is reconstructed at the face that the polarisation points towards, which can move a barrier by several tenths of an eV.", "r²SCAN+rVV10": 0.24, "RPBE": 0.2, "TASK": 0.26}, {"member": "1/2 N added for each outermost cation", "note": "The film is reconstructed at the face that the polarisation points towards, which can move a barrier by several tenths of an eV."}, {"member": "1/2 O added and 1/2 H added for each outermost cation", "note": "The film is reconstructed at the face that the polarisation points towards, which can move a barrier by several tenths of an eV.", "r²SCAN+rVV10": -0.08, "PBEsol": -0.1, "LDA": -0.1, "RPBE": -0.1, "TASK": -0.07}, {"member": "1/2 O removed and 1/2 F added for each outermost cation", "note": "The film is reconstructed at the face that the polarisation points towards, which can move a barrier by several tenths of an eV.", "r²SCAN+rVV10": -0.24, "PBEsol": -0.2, "LDA": -0.19, "TASK": -0.3}, {"member": "1/2 O removed and 1/2 N added for each outermost cation", "note": "The film is reconstructed at the face that the polarisation points towards, which can move a barrier by several tenths of an eV. It has doubts on the k-mesh.", "PBEsol": 0.55, "LDA": 0.54, "TASK": 0.82}, {"member": "no change", "note": "The film is reconstructed at the face that the polarisation points towards, which can move a barrier by several tenths of an eV.", "r²SCAN+rVV10": 0.03, "PBEsol": 0.02, "LDA": 0.03, "RPBE": 0.02, "TASK": 0.02}]}, {"quantity": "the top electrode's effective screening length, in Å", "methods_and_checks": ["Each is a shorted, periodic stack at 0 K, relaxed in r²SCAN+rVV10 in VASP from one domain, with interfaces that the learned potential PET-MAD proposed. The other methods are single points on that structure. The electrodes are strained onto the film, by amounts and in cells that can differ between members. An alloy is one ordered arrangement. A stack with an electrode of pure Fe, Co or Ni has collinear spin, and any other has no spin, even if it's magnetic. A barrier is the distance from the Fermi level to the film's band edge, extrapolated to its outermost cations along the straight line of the electrostatic potential at its middle's atoms, whose slope is the field. In a polar (001) fluorite that line is fitted with a tail from each face, which falls to 31% a plane, so its field is the one that the middle would have without the faces' distortions. The effective screening length is ε₀ times the barrier's change on switching, over the displacement field's. A cubic electrode on a perovskite starts from one registry in both polarities, and otherwise each polarity has its own lowest interfaces. A change in their bonding can outweigh the imperfect screening, and reverse the sign. The barriers' changes on switching also miss our mark. Eight are a mean of 0.7 eV (130%) from measured ones, which is worse than guessing no change. SrRuO₃'s screening length on BaTiO₃ is 2.1 and 3.4 times two measured ones. An electrode twice as thick moved two stacks' changes by 0.05 eV (14 and 10%). Faces of nearly the same energy can have very different barriers, and the search can miss a lower one. Between HfO₂, Hf₀.₅Zr₀.₅O₂ and ZrO₂ on one electrode, beyond the usual shift between those films, 30% of the barriers differed by over 0.25 eV (14% of their mean), and the worst by 2.5 eV, which can reverse the change on switching. So such a difference may come from the face that was found, and not from the film or electrode."], "members": [{"member": "1/2 F added for each outermost cation", "note": "The film is reconstructed at the face that the polarisation points towards, which can move a barrier by several tenths of an eV.", "r²SCAN+rVV10": -0.006}, {"member": "1/2 H added for each outermost cation", "note": "The film is reconstructed at the face that the polarisation points towards, which can move a barrier by several tenths of an eV.", "r²SCAN+rVV10": 0.02}, {"member": "1/2 N added for each outermost cation", "note": "The film is reconstructed at the face that the polarisation points towards, which can move a barrier by several tenths of an eV."}, {"member": "1/2 O added and 1/2 H added for each outermost cation", "note": "The film is reconstructed at the face that the polarisation points towards, which can move a barrier by several tenths of an eV.", "r²SCAN+rVV10": -0.007}, {"member": "1/2 O removed and 1/2 F added for each outermost cation", "note": "The film is reconstructed at the face that the polarisation points towards, which can move a barrier by several tenths of an eV.", "r²SCAN+rVV10": -0.019}, {"member": "1/2 O removed and 1/2 N added for each outermost cation", "note": "The film is reconstructed at the face that the polarisation points towards, which can move a barrier by several tenths of an eV. It has doubts on the k-mesh.", "r²SCAN+rVV10": 0.061}, {"member": "no change", "note": "The film is reconstructed at the face that the polarisation points towards, which can move a barrier by several tenths of an eV.", "r²SCAN+rVV10": 0.002}]}, {"quantity": "the built-in voltage, as the top's electron barrier less the bottom's at no displacement field, in V", "methods_and_checks": ["Each is a shorted, periodic stack at 0 K, relaxed in r²SCAN+rVV10 in VASP from one domain, with interfaces that the learned potential PET-MAD proposed. The other methods are single points on that structure. The electrodes are strained onto the film, by amounts and in cells that can differ between members. An alloy is one ordered arrangement. A stack with an electrode of pure Fe, Co or Ni has collinear spin, and any other has no spin, even if it's magnetic. A barrier is the distance from the Fermi level to the film's band edge, extrapolated to its outermost cations along the straight line of the electrostatic potential at its middle's atoms, whose slope is the field. In a polar (001) fluorite that line is fitted with a tail from each face, which falls to 31% a plane, so its field is the one that the middle would have without the faces' distortions. The four built-in voltages that we checked against measurements were a mean of 1.3 V (about 190%) off, and two had the wrong sign. Faces of nearly the same energy can have very different barriers, and the search can miss a lower one. Between HfO₂, Hf₀.₅Zr₀.₅O₂ and ZrO₂ on one electrode, beyond the usual shift between those films, 30% of the barriers differed by over 0.25 eV (14% of their mean), and the worst by 2.5 eV, which can reverse the change on switching. So such a difference may come from the face that was found, and not from the film or electrode."], "members": [{"member": "1/2 F added for each outermost cation", "note": "The film is reconstructed at the face that the polarisation points towards, which can move a barrier by several tenths of an eV.", "r²SCAN+rVV10": 0.08, "PBEsol": 0.08, "LDA": 0.09, "RPBE": 0.08, "TASK": 0.08}, {"member": "1/2 H added for each outermost cation", "note": "The film is reconstructed at the face that the polarisation points towards, which can move a barrier by several tenths of an eV.", "r²SCAN+rVV10": 0.03, "PBEsol": 0.03, "LDA": 0.03, "RPBE": 0.03, "TASK": 0.02}, {"member": "1/2 N added for each outermost cation", "note": "The film is reconstructed at the face that the polarisation points towards, which can move a barrier by several tenths of an eV."}, {"member": "1/2 O added and 1/2 H added for each outermost cation", "note": "The film is reconstructed at the face that the polarisation points towards, which can move a barrier by several tenths of an eV.", "r²SCAN+rVV10": -0.11, "PBEsol": -0.09, "LDA": -0.1, "RPBE": -0.1, "TASK": -0.1}, {"member": "1/2 O removed and 1/2 F added for each outermost cation", "note": "The film is reconstructed at the face that the polarisation points towards, which can move a barrier by several tenths of an eV.", "r²SCAN+rVV10": 0.06, "PBEsol": 0.05, "LDA": 0.06, "RPBE": 0.06, "TASK": 0.06}, {"member": "1/2 O removed and 1/2 N added for each outermost cation", "note": "The film is reconstructed at the face that the polarisation points towards, which can move a barrier by several tenths of an eV. It has doubts on the k-mesh.", "r²SCAN+rVV10": -0.45, "PBEsol": -0.38, "LDA": -0.37, "RPBE": -0.39, "TASK": -0.51}]}, {"quantity": "the energy polarised upwards less downwards, in J/m²", "methods_and_checks": ["Each is a shorted, periodic stack at 0 K, relaxed in r²SCAN+rVV10 in VASP from one domain, with interfaces that the learned potential PET-MAD proposed. The other methods are single points on that structure. The electrodes are strained onto the film, by amounts and in cells that can differ between members. An alloy is one ordered arrangement. A stack with an electrode of pure Fe, Co or Ni has collinear spin, and any other has no spin, even if it's magnetic. These energies have no measured values to be checked against. Faces of nearly the same energy can have very different barriers, and the search can miss a lower one. Between HfO₂, Hf₀.₅Zr₀.₅O₂ and ZrO₂ on one electrode, beyond the usual shift between those films, 30% of the barriers differed by over 0.25 eV (14% of their mean), and the worst by 2.5 eV, which can reverse the change on switching. So such a difference may come from the face that was found, and not from the film or electrode."], "members": [{"member": "1/2 F added for each outermost cation", "note": "The film is reconstructed at the face that the polarisation points towards, which can move a barrier by several tenths of an eV.", "r²SCAN+rVV10": -0.11, "PBEsol": -0.13, "LDA": -0.1, "RPBE": -0.18}, {"member": "1/2 H added for each outermost cation", "note": "The film is reconstructed at the face that the polarisation points towards, which can move a barrier by several tenths of an eV.", "r²SCAN+rVV10": -0.13, "PBEsol": -0.14, "LDA": -0.14, "RPBE": -0.12}, {"member": "1/2 N added for each outermost cation", "note": "The film is reconstructed at the face that the polarisation points towards, which can move a barrier by several tenths of an eV.", "r²SCAN+rVV10": 0.04, "PBEsol": 0.06, "LDA": 0.03, "RPBE": 0.09}, {"member": "1/2 O added and 1/2 H added for each outermost cation", "note": "The film is reconstructed at the face that the polarisation points towards, which can move a barrier by several tenths of an eV.", "r²SCAN+rVV10": -0.13, "PBEsol": -0.14, "LDA": -0.15, "RPBE": -0.07}, {"member": "1/2 O removed and 1/2 F added for each outermost cation", "note": "The film is reconstructed at the face that the polarisation points towards, which can move a barrier by several tenths of an eV.", "r²SCAN+rVV10": -0.16, "PBEsol": -0.15, "LDA": -0.15, "RPBE": -0.13}, {"member": "1/2 O removed and 1/2 N added for each outermost cation", "note": "The film is reconstructed at the face that the polarisation points towards, which can move a barrier by several tenths of an eV. It has doubts on the k-mesh.", "r²SCAN+rVV10": -0.06, "PBEsol": -0.12, "LDA": -0.19, "RPBE": 0.03}], "agreement": {"margin": 0.03, "all methods": {"on_each_member's_sign": {"agree": 4, "disagree": 0}, "on_each_pair's_order": {"agree": 5, "disagree": 7, "too_close_to_tell": 3}}, "PBEsol against r²SCAN+rVV10": {"on_each_member's_sign": {"agree": 6, "disagree": 0}, "on_each_pair's_order": {"agree": 5, "disagree": 0, "too_close_to_tell": 10}, "mean_difference": -0.0117, "mean_absolute_difference_as_percent_of_the_mean_size": 20.6, "mean_absolute_difference_in_changes_between_members_as_percent_of_their_mean_size": 39.8}, "LDA against r²SCAN+rVV10": {"on_each_member's_sign": {"agree": 5, "disagree": 0}, "on_each_pair's_order": {"agree": 6, "disagree": 4, "too_close_to_tell": 5}, "mean_difference": -0.025, "mean_absolute_difference_as_percent_of_the_mean_size": 30.2, "mean_absolute_difference_in_changes_between_members_as_percent_of_their_mean_size": 64.2}, "RPBE against r²SCAN+rVV10": {"on_each_member's_sign": {"agree": 5, "disagree": 0}, "on_each_pair's_order": {"agree": 9, "too_close_to_tell": 5}, "mean_difference": 0.0283, "mean_absolute_difference_as_percent_of_the_mean_size": 49.2, "mean_absolute_difference_in_changes_between_members_as_percent_of_their_mean_size": 78.9}}}, {"quantity": "the energy of the change, with the film polarised upwards, in eV for each atom or OH added, removed or replaced, against the gases' molecules", "methods_and_checks": ["Each is a shorted, periodic stack at 0 K, relaxed in r²SCAN+rVV10 in VASP from one domain, with interfaces that the learned potential PET-MAD proposed. The other methods are single points on that structure. The electrodes are strained onto the film, by amounts and in cells that can differ between members. An alloy is one ordered arrangement. A stack with an electrode of pure Fe, Co or Ni has collinear spin, and any other has no spin, even if it's magnetic. These energies have no measured values to be checked against. Faces of nearly the same energy can have very different barriers, and the search can miss a lower one. Between HfO₂, Hf₀.₅Zr₀.₅O₂ and ZrO₂ on one electrode, beyond the usual shift between those films, 30% of the barriers differed by over 0.25 eV (14% of their mean), and the worst by 2.5 eV, which can reverse the change on switching. So such a difference may come from the face that was found, and not from the film or electrode."], "members": [{"member": "1/2 F added for each outermost cation", "note": "The film is reconstructed at the face that the polarisation points towards, which can move a barrier by several tenths of an eV.", "r²SCAN+rVV10": -4.44, "PBEsol": -3.94, "LDA": -4.29, "RPBE": -3.68}, {"member": "1/2 H added for each outermost cation", "note": "The film is reconstructed at the face that the polarisation points towards, which can move a barrier by several tenths of an eV.", "r²SCAN+rVV10": -0.66, "PBEsol": -0.71, "LDA": -0.87, "RPBE": -0.38}, {"member": "1/2 N added for each outermost cation", "note": "The film is reconstructed at the face that the polarisation points towards, which can move a barrier by several tenths of an eV.", "r²SCAN+rVV10": -1.98, "PBEsol": -1.9, "LDA": -2.3, "RPBE": -1.22}, {"member": "1/2 O added and 1/2 H added for each outermost cation", "note": "The film is reconstructed at the face that the polarisation points towards, which can move a barrier by several tenths of an eV.", "r²SCAN+rVV10": -4.84, "PBEsol": -4.58, "LDA": -5.19, "RPBE": -3.75}, {"member": "1/2 O removed and 1/2 F added for each outermost cation", "note": "The film is reconstructed at the face that the polarisation points towards, which can move a barrier by several tenths of an eV.", "r²SCAN+rVV10": 0.03, "PBEsol": 0.24, "LDA": 0.32, "RPBE": 0.07}, {"member": "1/2 O removed and 1/2 N added for each outermost cation", "note": "The film is reconstructed at the face that the polarisation points towards, which can move a barrier by several tenths of an eV. It has doubts on the k-mesh.", "r²SCAN+rVV10": 2.12, "PBEsol": 1.85, "LDA": 1.86, "RPBE": 2.13}], "agreement": {"margin": 0.05, "all methods": {"on_each_member's_sign": {"agree": 5, "disagree": 0}, "on_each_pair's_order": {"agree": 15, "disagree": 0}}, "PBEsol against r²SCAN+rVV10": {"on_each_member's_sign": {"agree": 5, "disagree": 0}, "on_each_pair's_order": {"agree": 15, "disagree": 0}, "mean_difference": 0.122, "mean_absolute_difference_as_percent_of_the_mean_size": 9.7, "mean_absolute_difference_in_changes_between_members_as_percent_of_their_mean_size": 9.9}, "LDA against r²SCAN+rVV10": {"on_each_member's_sign": {"agree": 5, "disagree": 0}, "on_each_pair's_order": {"agree": 15, "disagree": 0}, "mean_difference": -0.117, "mean_absolute_difference_as_percent_of_the_mean_size": 11.2, "mean_absolute_difference_in_changes_between_members_as_percent_of_their_mean_size": 9.4}, "RPBE against r²SCAN+rVV10": {"on_each_member's_sign": {"agree": 5, "disagree": 0}, "on_each_pair's_order": {"agree": 15, "disagree": 0}, "mean_difference": 0.49, "mean_absolute_difference_as_percent_of_the_mean_size": 20.9, "mean_absolute_difference_in_changes_between_members_as_percent_of_their_mean_size": 16.2}}}, {"quantity": "the energy of the change, with the film polarised downwards, in eV for each atom or OH added, removed or replaced, against the gases' molecules", "methods_and_checks": ["Each is a shorted, periodic stack at 0 K, relaxed in r²SCAN+rVV10 in VASP from one domain, with interfaces that the learned potential PET-MAD proposed. The other methods are single points on that structure. The electrodes are strained onto the film, by amounts and in cells that can differ between members. An alloy is one ordered arrangement. A stack with an electrode of pure Fe, Co or Ni has collinear spin, and any other has no spin, even if it's magnetic. These energies have no measured values to be checked against. Faces of nearly the same energy can have very different barriers, and the search can miss a lower one. Between HfO₂, Hf₀.₅Zr₀.₅O₂ and ZrO₂ on one electrode, beyond the usual shift between those films, 30% of the barriers differed by over 0.25 eV (14% of their mean), and the worst by 2.5 eV, which can reverse the change on switching. So such a difference may come from the face that was found, and not from the film or electrode."], "members": [{"member": "1/2 F added for each outermost cation", "note": "The film is reconstructed at the face that the polarisation points towards, which can move a barrier by several tenths of an eV.", "r²SCAN+rVV10": -4.25, "PBEsol": -3.73, "LDA": -4.12, "RPBE": -3.37}, {"member": "1/2 H added for each outermost cation", "note": "The film is reconstructed at the face that the polarisation points towards, which can move a barrier by several tenths of an eV.", "r²SCAN+rVV10": -0.44, "PBEsol": -0.48, "LDA": -0.63, "RPBE": -0.18}, {"member": "1/2 N added for each outermost cation", "note": "The film is reconstructed at the face that the polarisation points towards, which can move a barrier by several tenths of an eV.", "r²SCAN+rVV10": -2.05, "PBEsol": -1.99, "LDA": -2.35, "RPBE": -1.38}, {"member": "1/2 O added and 1/2 H added for each outermost cation", "note": "The film is reconstructed at the face that the polarisation points towards, which can move a barrier by several tenths of an eV.", "r²SCAN+rVV10": -4.62, "PBEsol": -4.35, "LDA": -4.93, "RPBE": -3.64}, {"member": "1/2 O removed and 1/2 F added for each outermost cation", "note": "The film is reconstructed at the face that the polarisation points towards, which can move a barrier by several tenths of an eV.", "r²SCAN+rVV10": 0.29, "PBEsol": 0.49, "LDA": 0.57, "RPBE": 0.28}, {"member": "1/2 O removed and 1/2 N added for each outermost cation", "note": "The film is reconstructed at the face that the polarisation points towards, which can move a barrier by several tenths of an eV. It has doubts on the k-mesh.", "r²SCAN+rVV10": 2.22, "PBEsol": 2.06, "LDA": 2.18, "RPBE": 2.08}], "agreement": {"margin": 0.05, "all methods": {"on_each_member's_sign": {"agree": 6, "disagree": 0}, "on_each_pair's_order": {"agree": 15, "disagree": 0}}, "PBEsol against r²SCAN+rVV10": {"on_each_member's_sign": {"agree": 6, "disagree": 0}, "on_each_pair's_order": {"agree": 15, "disagree": 0}, "mean_difference": 0.142, "mean_absolute_difference_as_percent_of_the_mean_size": 9.0, "mean_absolute_difference_in_changes_between_members_as_percent_of_their_mean_size": 9.0}, "LDA against r²SCAN+rVV10": {"on_each_member's_sign": {"agree": 6, "disagree": 0}, "on_each_pair's_order": {"agree": 15, "disagree": 0}, "mean_difference": -0.0717, "mean_absolute_difference_as_percent_of_the_mean_size": 9.0, "mean_absolute_difference_in_changes_between_members_as_percent_of_their_mean_size": 8.9}, "RPBE against r²SCAN+rVV10": {"on_each_member's_sign": {"agree": 6, "disagree": 0}, "on_each_pair's_order": {"agree": 15, "disagree": 0}, "mean_difference": 0.44, "mean_absolute_difference_as_percent_of_the_mean_size": 21.2, "mean_absolute_difference_in_changes_between_members_as_percent_of_their_mean_size": 17.6}}}]}